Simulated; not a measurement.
{"formula": "Ba2ZrS4", "space_group": "I4/mmm", "property": "each d shell's own U and V, and the gap and moments with them", "method": {"name": "linear response for U and V, starting from the crystal as relaxed in r²SCAN+rVV10", "program": "dft", "settings": {"element": "Zr"}, "run_in": "PBEsol+U+V", "as_run": ["The DFT code calculated U and V by linear response in PBEsol, without spin and with no atom moved, and repeated that until they were self-consistent."], "by_quantity": ["band gap: PBEsol with its own U and V"], "in_general": "U, the repulsion within a d shell, and V, that with the ligands' p shells, come from their occupations' response to shifted levels, self-consistently in PBEsol, on the ground state's structure and magnetic order. A U belongs to its functional and orbitals, here the 2+ ions'. Gaps missed measured ones by 0.7 eV on average. A 3d oxide's valence top can be falsely O p, as in LiCoO₂. The DFT code calculates the states, their responses and each U and V. Our own scripts take means, gaps and orbitals' shares from its outputs, and the middle of any V that it gives only as a range.", "caveats": ["U and V are calculated, but the orbitals on which they act were chosen here partly for giving gaps nearer to some measured ones, perhaps including this crystal's."]}, "notes": ["The DFT code calculated U and V by linear response in PBEsol, without spin and with no atom moved, and repeated that until they were self-consistent."], "values": {"mean_U_by_linear_response_in_eV": 3.44, "mean_V_to_the_ligands_by_linear_response_in_eV": 0.8, "band_gap_by_PBEsol+U+V_in_eV": 1.18, "largest_moment_of_an_atom_by_PBEsol+U+V_in_μB": 0, "d_share_of_the_valence-band_top_by_PBEsol+U+V_in_%": 0}, "structure": {"cell": {"a": 4.959, "c": 15.761}, "sites": [["Ba", "4e", 0, 0, 0.3582], ["Zr", "2a", 0, 0, 0], ["S", "4c", 0, 0.5, 0], ["S", "4e", 0, 0, 0.1636]], "relaxed_in": "r²SCAN+rVV10", "starting_structure": "a calculated one from the Materials Project"}, "notes_on_the_results": {"notes": ["U: Zr 3.44 eV. V: Zr–S 0.80 eV at 2.48 to 2.58 Å.", "Raising the d levels of one Zr atom drives electrons out of its shell at 0.456 per eV with the potential held, and at 0.199 once the other electrons have responded. U is roughly the difference of those two rates' reciprocals.", "Occupations of the natural d orbitals, out of 1: Zr, 2.30 electrons, 0.33, 0.31, 0.17 × 3 of each spin.", "Band gap: U and V give 1.18 eV, the same U alone gives 1.03 eV, and plain PBEsol gives 0.48 eV.", "Within 0.3 eV of the k-mesh's band edges, the valence band is 96% S p, and the conduction band 84% Zr d and 16% other orbitals. Here d is counted on the 2+ ions' orbitals, and the other orbitals are all the rest, such as s bands and the other cations' empty shells."]}, "run_times": {"this_calculation": ["PBEsol+U+V self-consistent Hubbard parameters by DFPT with ground states and bands (7 atoms, 9 k-points, 9-point q-mesh): 1.7 min on 4 vCPUs (Intel Xeon)."]}}